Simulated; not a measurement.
{"formula": "LaMnCuSi2", "space_group": "I-4m2", "property": "orbital make-up of the electronic states", "method": {"name": "r²SCAN, with Löwdin's projections of the states", "program": "our DFT code", "known_error": "In our tests on 61 crystals, our DFT code and VASP agreed within 0.05 eV on a centre and 1 point on a share nine times in ten, but another choice of orbitals often changes a share by 10 to 60% of itself, and typically moves a centre by 0.1 eV, or by 0.3 for an early metal's d and 0.7 for a metal's p."}, "notes": ["Our DFT code projects the states on free atoms' orbitals, made orthogonal by Löwdin's method, and our own script averages over energy, so counts and shares are approximate.", "A shell's centre is the mean energy of the middle 80% of its filled states, over all its element's atoms, and its marks are the means around their 10% and 90% points. Its count includes its share of the bonds, so a formally empty shell has one too.", "Energies are from the Fermi level, and states are counted down to −12 eV, or −17 for La 5d and Si 3p. A shell may have gaps between its marks, so its centre is a mean and needn't be a level. Weight in a distant band can pull a mark far out, and the centre too.", "Densities of states are of both spins, and are converged to about 5%, except beside narrow peaks and in dips. Those at the Fermi level are averaged over about 0.1 eV, so beside a steep edge they take in its tail.", "The rest of the states lies in shells that aren't named, such as most elements' outer s, or in no orbital, as between the atoms. Most metals' empty p shells aren't projected on, so their neighbours' counts and shares take in part of that weight.", "The d shell of La is wide enough to take in part of the neighbours' states, so its weight in the filled states and at the Fermi level can be too high.", "The f shell of La is empty in the free atom, so its count is mixed in from other states, and its weight in the filled states and at the Fermi level depends much on the projection.", "The remaining notes are on the crystal's structure and ground state.", "r²SCAN can give a metal moments that are too large, or that the real one lacks, and can choose the wrong order."], "values": {"filled_shells": {"La 5d": {"electrons_per_atom": 2.4, "centre_eV": -2.84, "lower_mark_eV": -8.0, "upper_mark_eV": -0.5}, "La 4f": {"electrons_per_atom": 0.2, "centre_eV": -2.01, "lower_mark_eV": -5.4, "upper_mark_eV": -0.3}, "Mn 3d": {"electrons_per_atom": 5.6, "centre_eV": -3.12, "lower_mark_eV": -4.6, "upper_mark_eV": -1.1}, "Cu 3d": {"electrons_per_atom": 9.7, "centre_eV": -3.54, "lower_mark_eV": -4.4, "upper_mark_eV": -2.4}, "Si 3p": {"electrons_per_atom": 3.2, "centre_eV": -3.15, "lower_mark_eV": -6.2, "upper_mark_eV": -1.0}}, "states_at_the_fermi_level_per_eV_per_atom": 0.42, "mean_states_per_eV_per_atom_in_ranges_from_the_fermi_level": {"−1.5 to 0 eV": 0.46, "−0.3 to 0 eV": 0.38, "0 to 0.3 eV": 0.42, "0 to 1.5 eV": 0.57}, "shares_at_the_fermi_level_percent": {"Mn 3d": 29, "La 5d": 25, "Si 3p": 24, "Cu 3d": 6, "La 4f": 4, "the rest": 12}, "states_at_the_fermi_level_per_eV_per_atom_of_its_element": {"La 5d": 0.51, "La 4f": 0.083, "Mn 3d": 0.6, "Cu 3d": 0.13, "Si 3p": 0.25}}, "structure": {"cell": {"a": 4.176, "c": 10.239}, "sites": [["La", "2a", 0, 0, 0], ["Mn", "2c", 0, 0.5, 0.25], ["Cu", "2d", 0, 0.5, 0.75], ["Si", "4e", 0, 0, 0.3796]], "relaxed_in": "r²SCAN", "starting_structure": "a calculated one from the Open Quantum Materials Database"}, "ground_state": {"method": "r²SCAN", "program": "our DFT code", "energy_above_hull_meV_per_atom": 22, "magnetic_order": "ferromagnetic"}, "notes_on_the_results": {"notes": ["Within 1.5 eV of the Fermi level the density of states, per eV and atom and averaged over about 0.1 eV, is highest (0.97) at +1.35 eV. Within 1.5 eV of the Fermi level it is lowest (0.24) at +0.45 eV."]}, "run_times": {"this_property": ["Our DFT code, r²SCAN single point with density of states (5 atoms, 9×9×9 k-mesh, 17×17×17 k-mesh for the density of states, spin-polarised): 34 s on 16 vCPUs (AMD EPYC)."]}}